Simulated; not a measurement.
{"material": "amorphous Pr₀.₈Be₀.₂O₀.₈₅N₀.₃₇ on GaN", "family": "amorphous insulators on GaN and silicon carbide", "design": {"channel": "GaN", "host": "Pr", "guest": "Be", "share": 0.2, "nitrogen": 0.3}, "what": "band alignment of amorphous Pr₀.₈Be₀.₂O₀.₈₅N₀.₃₇ on GaN(0001)", "method": "The line-up is the mean of 10 stacks in r²SCAN, and the insulator's edges are the median of 6 vibrating cells in dielectric-dependent PBE0. All were quenched with the learned potential PET-MAD. The channel's edges are HSE06's, with spin–orbit coupling. The code is our DFT code, but for the channel's lattice and spin–orbit shift and the permittivity, which are VASP's. The interfaces are abrupt, with no interlayer. A stack has a gap if r²SCAN gives it over 0.3 eV at its one k-point. The others are averaged in, and the barriers are unsound if they are the majority. The optical permittivity is from r²SCAN in VASP.", "check_against_measurements": {"summary": "Barriers for holes were compared with 18 photoemission values from three groups, mostly of simple oxides on GaN. A change of insulator within one group's values was 0.63 eV off, against 1.03 eV for predicting no change, but among the metal oxides alone it was hardly better than predicting no change. Barriers for electrons failed the same check (1.6 eV off, no better than no change), and oxynitrides, the interface's own dipole and the other properties are unchecked.", "properties": {"barrier for holes": {"bar": "missed, with an error in a change of 0.63 eV, where 0.5 was allowed and predicting no change gives 1.03", "least_change_taken_as_resolved": "0.65 eV"}}, "failed": {"barrier for electrons": "an error in a change of 1.63 eV, against a bar of 0.50 and 1.60 for predicting no change"}}, "known_limit": "Against 12 measured cases on GaN and SiC, ten of this method's conduction edges were within about 0.8 eV, as often high as low. MgO's was about 3 eV too low, and that of an oxide of Al and Ti 1.5 eV too high. So a change in the barrier for electrons between insulators was no better than predicting none. Where our DFT code holds a lanthanide's 4f shell in the core, it uses pslibrary's PAW files with an added f projector. That projector was set by agreement with VASP, so a repeat in VASP isn't wholly independent.", "caveats": ["The learned potential treated Pr as La. DFT has Pr with its 4f shell in the core, so the edges leave out any 4f levels.", "By our own rule, a cell is partly crystallised if its cations' strongest Bragg peak is over half a perfect crystal's. Glassy ones have 0.15 to 0.4 of it, and some lie between.", "The hybrid's gaps of these glasses can miss those of real films by about 2 eV either way. Silica's is 9.9 eV against a measured 8.9 (Afanas'ev and Stesmans, 2000), and MgO's barriers on GaN are 2.3 eV for holes and 0.1 for electrons, against a measured 1.2 and 2.8 (Supardan and colleagues, 2019)."], "percent_of_stacks_with_a_gap": 90.0, "channel_gap_ev": 3.154, "values": {"electron_barrier_ev": 0.667, "hole_barrier_ev": -0.606, "insulator_gap_ev": 3.216, "density_g_cm3": 5.993, "optical_permittivity": 4.992}, "standard_errors_of_sampling": {"electron_barrier_ev": 0.133, "hole_barrier_ev": 0.114, "insulator_gap_ev": 0.086, "density_g_cm3": 0.049, "optical_permittivity": 0.039}, "partly_crystallised_but_counted_with_the_rest": {"stacks": "0 of 10", "cells_of_the_glass": "0 of 6"}, "definitions": "The barrier for holes is the channel's valence edge less the insulator's, and that for electrons is the insulator's conduction edge less the channel's. By our own rule, the glass's valence edge passes over one filled level for every 20 anions, which in oxides usually puts it 0.2 to 0.7 eV under the highest, and with nitrogen can put it further. Its conduction edge passes over up to as many empty levels that are spread over fewer than ten atoms.", "run_times": ["r²SCAN and HSE06 on the channel's crystal in our DFT code (4 atoms): 11 s on 16 vCPUs (Intel Xeon).", "melt, quench and vibrations of the glass with PET-MAD, 6 runs (100 atoms): 1,668 to 1,767 s each on 4 vCPUs (AMD EPYC).", "r²SCAN relaxation of the glass in our DFT code, 6 runs (100 atoms): 410 to 947 s each on 16 vCPUs (AMD EPYC, Intel Xeon).", "levels of the glass in our DFT code, once with HSE06 and twice with dielectric-dependent PBE0, 6 runs (100 atoms): 228 to 587 s each on 16 vCPUs (AMD EPYC, Intel Xeon).", "melt and quench of the insulator on the channel with PET-MAD, 10 runs (287 atoms): 1,075 to 1,785 s each on 16 vCPUs (AMD EPYC).", "r²SCAN relaxation of the stack in our DFT code, 10 runs (377 atoms): 597 to 1,697 s each on 16 vCPUs (AMD EPYC, Intel Xeon)."]}